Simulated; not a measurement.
{"formula": "SrH2", "space_group": "Pnma", "property": "relaxed structure and ground state", "method": {"name": "AM05", "program": "VASP 6.6.1", "in_general": "The crystal is relaxed with density functional theory in VASP, a plane-wave PAW code, using AM05, a GGA functional, with spin. DFT starts from a learned potential's guess (PET-MAD or PET-OMat) where that lies near the starting structure, and from the starting structure too where the guess goes far. A few collinear magnetic orders are tried wherever a moment survives, and the relaxation keeps the starting symmetry unless such an order lowers it. All this is at 0 K, for perfectly ordered crystals, without zero-point energy, spin–orbit coupling, a Hubbard U or long-range dispersion forces. VASP gives the energies, forces and stresses, and our own optimiser moves the atoms and the cell, with the stress corrected for the finite cutoff.", "caveats": ["H₂ and N₂ may have been run in smaller boxes in this functional, which moves their energies by about 4 and 3 meV per atom."]}, "structure": {"cell": {"a": 6.293, "b": 3.834, "c": 7.229}, "sites": [["Sr", "4c", 0.2391, 0.25, 0.1106], ["H", "4c", 0.3542, 0.25, 0.4277], ["H", "4c", 0.4738, 0.25, 0.8189]], "relaxed_in": "AM05", "starting_structure": "a measured one, of the deuterated compound, from the Crystallography Open Database", "before_relaxation": {"space_group": "Pnma", "cell": {"a": 6.361, "b": 3.857, "c": 7.303}, "sites": [["Sr", "4c", 0.2393, 0.25, 0.1105], ["H", "4c", 0.37, 0.25, 0.42], ["H", "4c", 0.45, 0.25, 0.83]]}}, "values": {"volume_Å3_per_atom": 14.54, "density_g_per_cm3": 3.41, "formation_energy_eV_per_atom": -0.515, "band_gap_eV": 2.91, "least_direct_gap_eV": 3.67, "magnetic_order": "none"}, "measured": ["Measured at 293 K: a = 6.361 Å, b = 3.857 Å and c = 7.303 Å (European Journal of Solid State and Inorganic Chemistry 33, 453, 1996; COD 4030810). That crystal had deuterium in place of hydrogen. The relaxed volume is 2.7% smaller. In the measured cell, the relaxed fractional coordinates put every atom but H within 0.01 Å of its measured place, and every H within 0.18 Å."], "notes_on_the_results": {"notes": ["Relaxed SrH₂: space group Pnma, 12 atoms in the primitive cell, 14.54 Å³ per atom, 3.41 g/cm³", "Neighbours: Sr has 9 H at 2.40 to 2.78 Å. H1 has 4 Sr (3 at 2.40 and 1 at 2.44 Å). H2 has 5 Sr (1 at 2.57, 2 at 2.68 and 2 at 2.78 Å). The shortest Sr–Sr distance is 3.74 Å.", "DFT ends in this structure both from the starting structure and from a learned potential's guess.", "Formation energy: −0.515 eV per atom, from fcc Sr (space group Fm-3m) and H₂ molecules.", "Magnetism: no moments survive from a start with parallel spins.", "Band gap (AM05): 2.91 eV, indirect, from Γ to a point near k = (0.46, 0.36, 0). The least direct gap is 3.67 eV, at a point near k = (0, 0, 0.27). Here k is in the reciprocal axes of the conventional cell."]}, "run_times": {"this_calculation": ["VASP, AM05 single point, 3 runs (12 atoms): from 23 s (45 k-points, spin-polarised, light settings) to 29 s (120 k-points) on 16 vCPUs, summing to 79 s.", "The learned potential PET-OMat, finite-difference Hessian to precondition DFT's relaxation, 2 runs (12 atoms): 7 to 8 s each on 4 vCPUs (Intel Xeon).", "VASP, AM05 relaxation, 2 runs (12 atoms): 42 s (45 k-points, 3 steps) and 61 s (24 k-points, 4 steps) on 16 vCPUs.", "VASP, AM05 single point with band energies (12 atoms, 54 k-points, bands at 119 k-points): 63 s on 16 vCPUs (AMD EPYC).", "Together these used 66 vCPU-minutes."]}}